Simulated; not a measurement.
{"material": "amorphous Zn₅₉In₂₂Sn₁₂Ga₇ oxide", "family": "amorphous oxide semiconductors", "design": {"base": "Zn", "second": "Sn", "second_percent": 12, "third": "In", "third_percent": 22, "fourth": "Ga", "fourth_percent": 7}, "nominal_atomic_percent": {"Ga": 3.09, "In": 9.71, "O": 55.85, "Sn": 5.3, "Zn": 26.05}, "method": "One cell of this glass, which learned potentials quenched from the melt and DFT then relaxed. One cell's values scatter about the glass's. Springs kept the hot anions from pairing. So fast a quench leaves more disorder than a real glass has, and the composition may really crystallise or unmix. VASP then calculated the cells in r²SCAN+rVV10 at one k-point, without spin. A cell counts as relaxed if no force is over 0.15 eV/Å. A learned potential proposes how the ions follow a strain or a field, and directions in which it slides are pinned. That can leave one cell's modulus a fifth too high. The moduli are Voigt's averages, an upper bound. Neighbours are counted within 1.32 times the cation's usual distance to its three nearest anions, and their means are over the cations. The mean bond length averages each kind of bond's median. The formation energy is from the elements' crystals and molecules, whose runs had their own cutoff and k-meshes, with no correction. The electrons' responses are plain r²SCAN's. ε∞ is from our DFT code, by perturbation theory on a 3×3×3 mesh, with the cells as VASP had relaxed them. The ions' part of κ is VASP's, with Born charges from a finite field at one k-point. The spectrum is VASP's, of independent electrons on a 3×3×3 mesh, with the empty bands raised by HSE06's shift. Tauc's line is fitted where α is 30,000 to 200,000 per cm, and no gap is given where it ends well below the cells' lowest transitions. The index is at 633 nm, from our DFT code's ε∞, with that spectrum's dispersion.", "check_against_measurements": {"summary": "Against measurements on dense films and bulk glasses of oxides and oxynitrides, this method's mean error, and its root-mean-square error in a change, were: density 1% low and 5% (45 cases); Young's modulus 18% low and 21% (29 cases); index 1% high and 3% (34 cases); dielectric constant κ 3% low and 37% (76 cases); Tauc gap 13% low and 23% (31 cases, and 1 with no value). Over amorphous materials of all sorts, they were 1% high and 2% for 50 bond lengths, and 1% high and 13% for 53 coordination numbers. No formation energy or thermal conductivity was compared. Those cases had ε∞ from VASP's finite field at one k-point, so the index and κ with our DFT code's ε∞ haven't been compared with measurements.", "properties": {"density": {"bar": "met", "least_change_taken_as_resolved": "12%"}, "Young's modulus": {"bar": "missed, with an error in a change of 21% (23% among films), against a bar of 11% and 64% for predicting no change", "least_change_taken_as_resolved": "26%"}, "refractive index": {"bar": "missed, with an error in a change of 4.1% among films, against a bar of 3.5% and 19% for predicting no change", "least_change_taken_as_resolved": "7%"}, "dielectric constant κ": {"bar": "missed, with an error in a change of 37% (45% among films), against a bar of 15% and 90% for predicting no change", "least_change_taken_as_resolved": "57%"}, "mean bond length": {"bar": "missed, with an error in a change of 2.7% among films, against a bar of 2% and 22% for predicting no change", "least_change_taken_as_resolved": "4%"}, "mean coordination number": {"bar": "missed, with an error in a change of 13% (15% among films), against a bar of 10% and 69% for predicting no change", "least_change_taken_as_resolved": "17%"}}}, "atoms_in_the_cell": {"Ga": 3, "In": 9, "O": 56, "Sn": 6, "Zn": 26}, "density_g_per_cm3": 6.067, "youngs_modulus_gpa": 97.195, "mean_coordination": 4.659, "mean_bond_length_angstrom": 2.029, "formation_energy_ev_per_atom": -1.673, "static_dielectric_constant": 13.631, "refractive_index": 2.125, "bulk_modulus_gpa": 77.126, "shear_modulus_gpa": 37.673, "electronic_dielectric_constant": 4.262, "hse06_gap_between_levels_at_gamma_ev": 2.368, "failures": [], "structure_from_the_learned_potential": {"cubic_cell_side_angstrom": 10.791, "positions_angstrom": {"Ga": [[3.489, 6.864, 10.366], [6.554, 6.34, 7.883], [2.34, 3.335, 1.49]], "In": [[9.233, 8.666, 1.707], [7.696, 1.545, 6.128], [7.573, 3.535, 2.026], [10.625, 2.835, 3.976], [6.293, 8.812, 0.272], [2.22, 0.824, 3.895], [4.879, 3.777, 10.321], [7.841, 3.788, 9.119], [1.082, 8.84, 9.547]], "O": [[4.895, 5.734, 7.096], [9.9, 9.19, 10.446], [0.267, 0.92, 4.816], [2.759, 0.723, 5.909], [4.213, 10.754, 8.714], [2.21, 7.659, 0.616], [8.489, 10.752, 4.868], [8.727, 7.964, 3.836], [4.126, 2.459, 7.615], [0.569, 8.923, 5.309], [4.862, 7.152, 3.638], [5.608, 9.973, 4.123], [0.042, 7.333, 2.276], [5.592, 4.373, 4.791], [1.612, 2.202, 8.642], [5.759, 4.521, 1.376], [6.501, 0.221, 7.369], [0.16, 6.917, 9.33], [7.257, 10.218, 9.84], [7.448, 10.02, 2.012], [9.879, 3.727, 8.669], [6.459, 2.423, 9.976], [1.454, 4.943, 7.549], [2.691, 6.532, 5.622], [7.291, 6.435, 6.077], [1.643, 3.319, 5.23], [10.174, 5.898, 6.046], [1.331, 2.031, 2.353], [9.385, 2.4, 2.286], [3.294, 2.549, 0.097], [10.154, 1.472, 10.489], [8.789, 3.053, 5.062], [2.99, 7.799, 8.791], [7.178, 3.617, 7.07], [6.197, 8.051, 8.569], [4.055, 9.275, 6.294], [7.91, 7.461, 0.544], [9.313, 0.938, 7.422], [1.877, 10.447, 10.788], [2.92, 4.954, 2.151], [3.356, 5.163, 9.671], [8.457, 4.364, 0.324], [6.242, 5.175, 9.382], [0.951, 4.251, 0.474], [0.265, 4.93, 3.6], [2.582, 9.597, 3.219], [10.409, 10.27, 2.379], [5.682, 1.758, 5.459], [4.771, 10.102, 0.961], [0.87, 10.024, 7.777], [8.446, 6.168, 8.511], [9.023, 8.881, 7.042], [5.058, 7.105, 0.507], [6.708, 1.871, 2.842], [7.992, 5.135, 3.345], [4.01, 1.525, 2.968]], "Sn": [[5.591, 0.288, 2.487], [4.608, 0.585, 6.677], [7.586, 4.639, 5.255], [10.35, 5.557, 8.039], [10.2, 10.355, 6.189], [1.241, 5.266, 5.343]], "Zn": [[4.631, 5.895, 2.258], [3.053, 6.135, 7.659], [1.826, 3.938, 9.487], [4.487, 8.837, 8.164], [6.894, 5.842, 0.353], [5.926, 0.774, 9.28], [9.576, 6.181, 3.235], [5.201, 3.735, 6.786], [7.481, 9.438, 7.957], [2.943, 9.378, 1.286], [9.086, 7.57, 9.699], [4.088, 8.757, 4.299], [8.976, 7.494, 5.745], [4.681, 6.158, 5.202], [2.802, 0.993, 9.659], [10.083, 3.276, 0.529], [7.344, 9.224, 4.1], [8.871, 0.634, 3.038], [0.53, 0.614, 1.071], [1.338, 6.045, 1.559], [8.947, 0.096, 10.214], [5.12, 2.766, 3.902], [2.126, 9.453, 6.413], [10.558, 1.83, 8.532], [2.261, 2.471, 6.84], [0.717, 8.858, 3.413]]}}, "structure_relaxed_by_dft": {"cubic_cell_side_angstrom": 10.759, "positions_angstrom": {"Ga": [[3.454, 6.82, 10.343], [6.537, 6.316, 7.851], [2.395, 3.292, 1.538]], "In": [[9.181, 8.644, 1.721], [7.672, 1.563, 6.113], [7.537, 3.509, 1.979], [10.596, 2.817, 3.946], [6.259, 8.778, 0.269], [2.213, 0.837, 3.918], [4.869, 3.732, 10.218], [7.86, 3.795, 9.092], [1.057, 8.803, 9.532]], "O": [[4.875, 5.719, 7.06], [9.853, 9.139, 10.427], [0.27, 0.936, 4.856], [2.754, 0.728, 5.922], [4.211, 10.715, 8.696], [2.179, 7.609, 0.638], [8.441, 10.725, 4.864], [8.647, 7.94, 3.806], [4.141, 2.469, 7.652], [0.556, 8.889, 5.319], [4.931, 7.181, 3.604], [5.535, 9.996, 4.144], [0.032, 7.322, 2.285], [5.602, 4.39, 4.75], [1.62, 2.2, 8.617], [5.719, 4.467, 1.352], [6.492, 0.226, 7.34], [0.169, 6.879, 9.267], [7.23, 10.178, 9.819], [7.382, 9.982, 2.016], [9.892, 3.725, 8.612], [6.502, 2.411, 9.972], [1.466, 4.948, 7.431], [2.713, 6.549, 5.51], [7.261, 6.437, 6.038], [1.705, 3.309, 5.162], [10.131, 5.858, 5.949], [1.316, 2.007, 2.366], [9.343, 2.392, 2.27], [3.315, 2.514, 0.11], [10.12, 1.48, 10.454], [8.793, 3.048, 5.051], [2.953, 7.77, 8.766], [7.181, 3.632, 7.045], [6.18, 8.017, 8.571], [4.043, 9.234, 6.289], [7.872, 7.427, 0.563], [9.257, 0.935, 7.433], [1.849, 10.401, 0.003], [2.933, 4.916, 2.244], [3.342, 5.128, 9.62], [8.462, 4.382, 0.319], [6.23, 5.147, 9.349], [0.99, 4.226, 0.516], [0.273, 4.902, 3.526], [2.56, 9.587, 3.225], [10.35, 10.249, 2.394], [5.643, 1.812, 5.469], [4.728, 10.061, 0.953], [0.854, 10.006, 7.777], [8.435, 6.134, 8.452], [8.991, 8.85, 7.023], [5.034, 7.074, 0.508], [6.692, 1.854, 2.843], [7.961, 5.101, 3.305], [3.976, 1.56, 2.941]], "Sn": [[5.543, 0.292, 2.472], [4.602, 0.58, 6.665], [7.598, 4.644, 5.227], [10.336, 5.546, 7.945], [10.156, 10.335, 6.187], [1.276, 5.257, 5.251]], "Zn": [[4.639, 5.868, 2.275], [3.043, 6.134, 7.6], [1.818, 3.908, 9.494], [4.467, 8.798, 8.162], [6.839, 5.823, 0.365], [5.922, 0.78, 9.264], [9.525, 6.159, 3.199], [5.197, 3.715, 6.734], [7.45, 9.402, 7.935], [2.912, 9.333, 1.295], [9.064, 7.478, 9.713], [4.036, 8.718, 4.296], [8.953, 7.493, 5.7], [4.731, 6.176, 5.172], [2.793, 0.97, 9.645], [10.079, 3.278, 0.551], [7.262, 9.2, 4.11], [8.779, 0.639, 3.02], [0.513, 0.616, 1.085], [1.324, 5.988, 1.616], [8.928, 0.09, 10.164], [5.102, 2.789, 3.873], [2.118, 9.425, 6.422], [10.541, 1.819, 8.5], [2.275, 2.5, 6.824], [0.704, 8.839, 3.421]]}}, "run_times": ["r²SCAN response to a field in our DFT code, 4 runs (95 to 102 atoms): 27 to 41 s each on one H100."]}